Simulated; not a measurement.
{"formula": "Sr2Mg12Ag5", "space_group": "R-3m", "property": "electric field gradients and quadrupole couplings", "method": {"name": "r²SCAN", "program": "dft", "known_error": "In our tests on 74 crystals, 83 quadrupole couplings of various elements lay typically 10% from the measured ones, and within 25% four times in five, though small ones can be far off."}, "notes": ["The gradients are for atoms at rest. Vzz is the tensor's principal value of largest size. A coupling is the size of eQVzz/h, for the isotope's tabulated quadrupole moment Q (Stone, IAEA, INDC(NDS)-0833, 2021). A site's number counts its element's sites in the structure's order."], "caution": "Some of these results are doubtful; see the notes after them.", "structure": {"cell": {"a": 10.148, "c": 14.718}, "sites": [["Sr", "6c", 0, 0, 0.3463], ["Mg", "18f", 0.2877, 0, 0], ["Mg", "18h", 0.154, 0.846, 0.183], ["Ag", "6c", 0, 0, 0.0976], ["Ag", "9d", 0.5, 0, 0.5]], "relaxed_in": "r²SCAN", "starting_structure": "a calculated one from the Alexandria database"}, "values": {"sites": {"Sr": {"Vzz_1e21_V_per_m2": 1.24, "asymmetry": 0.0, "isotope": "87Sr", "quadrupole_coupling_size_MHz": 9.15, "highest_NQR_line_MHz": 1.52}, "Mg1": {"Vzz_1e21_V_per_m2": -0.93, "asymmetry": 0.57, "Vzz_axis": "towards a neighbouring Ag", "isotope": "25Mg", "quadrupole_coupling_size_MHz": 4.49, "highest_NQR_line_MHz": 1.28}, "Mg2": {"Vzz_1e21_V_per_m2": -0.94, "asymmetry": 0.61, "Vzz_axis": "at right angles to c", "isotope": "25Mg", "quadrupole_coupling_size_MHz": 4.51, "highest_NQR_line_MHz": 1.27}, "Ag1": {"Vzz_1e21_V_per_m2": 1.26, "asymmetry": 0.0}, "Ag2": {"Vzz_1e21_V_per_m2": 3.07, "asymmetry": 0.68}}}, "ground_state": {"method": "r²SCAN", "program": "dft", "energy_above_hull_meV_per_atom": 48, "magnetic_order": "none"}, "notes_on_the_results": {"notes": ["At Sr, Ag1 and Ag2, a coarser mesh of k-points may change the gradient by up to a quarter, or by 0.04 × 10²¹ V/m² where it is small."]}, "run_times": {"this_property": ["r²SCAN single point with electric field gradients, 2 runs (19 atoms): 22 s (200 k-points) and 29 s (500 k-points) on 16 vCPUs (Intel Xeon)."]}}